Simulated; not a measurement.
{"formula": "Al5C3N", "space_group": "P6_3mc", "property": "point defect", "of": {"defect": "Si on N's site"}, "method": {"name": "r²SCAN supercell at one k-point, searched from several starting structures in PBEsol, corrected for its size, and set against HSE06's band edges", "program": "VASP 6.6.1, with our DFT code for the band edges and the permittivity, and pydefect 0.10.1 for the correction", "known_error": "Twenty-four acceptors' levels were 0.26 eV from measured ones on average, and mostly too deep, and localised holes were up to 0.8 eV too deep; formation energies were 0.5 eV off for Schottky and Frenkel pairs, nearly all in halides, and a like calculation of neutral oxygen vacancies was 0.8 eV off."}, "notes": ["Charges from +1 to −1 were calculated, in a supercell of 126 atoms whose images lie 8.7 Å apart. There, at one mean-value k-point, away from Γ, VASP relaxed six defect structures with PBEsol, and then, with r²SCAN, the best at each charge that the defect held. A relaxation stops, often at its first step in the second functional, once it is predicted to gain under 4 meV more in the first or 8 meV in the second, and that gain is counted. One that runs out of steps may have up to 50 meV left. The size correction (after Kumagai and Oba) uses a static permittivity of 13.8 to 14.4 by axis.", "Aligned by the mean electrostatic potential, HSE06's valence-band top lies 0.52 eV below r²SCAN's, and its conduction-band bottom 0.04 eV below r²SCAN's, whose gap is 1.14 eV with the supercell's settings. Unless it is said below, a deep level stays put while those edges move, so its depth changes by that edge's shift.", "Only the nearest neighbours are listed, so longer bonds may be left out.", "The remaining notes are on the crystal's structure and ground state.", "A real form can lie above another if it is made at high pressure or temperature. DFT can also misrank two forms, as r²SCAN puts rutile above anatase, and hcp Co above bcc.", "The gap in r²SCAN is typically 20 to 30% too narrow, by our tests."], "caution": "Some of these results are doubtful; see the notes after them.", "values": {"host_band_gap_eV": 1.63, "stable_charges": [0, -1], "further_charges_may_be_stable": true, "transition_levels": [{"charges": "0/-1", "above_valence_band_eV": 0.28, "below_conduction_band_eV": 1.35}], "formation_energy_with_fermi_level_at_valence_band_top_eV": {"0": 3.55, "-1": 3.82}, "formation_energy_with_fermi_level_in_mid_gap_eV": 3.01, "growth_for_these_energies": {"favours_the_defect": "most", "chemical_potentials_from_elements_at_0_K_eV": {"Si": -0.09, "N": -3.26}, "in_equilibrium_with": ["the phases into which the crystal would decompose, in its place", "elemental Al", "solid Al₄C₃ from the Materials Project", "solid SiC from the Materials Project"]}, "unpaired_electrons": {"0": 1, "-1": 0}}, "structure": {"cell": {"a": 3.289, "c": 21.682}, "sites": [["Al", "2a", 0, 0, 0], ["Al", "2a", 0, 0, 0.1883], ["Al", "2b", "1/3", "2/3", 0.0846], ["Al", "2b", "1/3", "2/3", 0.3028], ["Al", "2b", "1/3", "2/3", 0.8946], ["C", "2a", 0, 0, 0.0985], ["C", "2a", 0, 0, 0.3455], ["C", "2b", "1/3", "2/3", 0.9817], ["N", "2b", "1/3", "2/3", 0.218]], "relaxed_in": "r²SCAN", "starting_structure": "a measured one from the Crystallography Open Database"}, "ground_state": {"method": "r²SCAN", "program": "our DFT code", "energy_above_hull_meV_per_atom": 55, "magnetic_order": "none"}, "notes_on_the_results": {"notes": ["At the level (0/−1) the hole is localised on and around one Si (one with 5 Al neighbours). Its energy is taken from the orbital that it empties, in the distorted cell with that orbital filled, since r²SCAN would spread it out, and moves with the valence-band top from r²SCAN to HSE06. In our tests holes that spread this far over their neighbours came out 0.2 to 0.3 eV too deep in a cell of the usual size. So this acceptor may really be shallow. It isn't known whether the defect can turn positive, since no starting structure put a second hole into the first one's distortion.", "At a charge of −1, it has 5 Al at 2.18 to 2.57 Å, where N had 4 Al at 1.84 to 2.01 Å. At a charge of 0 the defect has the localised hole. 28% of its orbital is on one Si, with 21% on one C nearby. The Si's 5 bonds to Al, of 2.18 to 2.57 Å, lengthen by between 0.02 and 0.09 Å.", "These energies put the crystal 55 meV per atom above its competing phases of other formulas, so it is taken as level with them, which narrows the chemical potentials' range or fixes them.", "The following capture's numbers are only for information, and aren't settled, since the carrier is loosely trapped, and in GaN such a one's emission came out 0.8 eV too low. At a charge of 0 the defect can capture an electron from the conduction-band bottom, which frees 1.35 eV. The atoms then move, by 1.6 amu^½ Å in mass-weighted distance, and give 0.41 eV to phonons, so the emission peaks at 0.94 eV. Of that relaxation, 0.08 eV is the correction for the cell's size, mostly for the ions' polarisation beyond it. The motion and its forces are only those within the cell. By the forces that set off that motion, the phonons' mean energy is 69 meV, and so the Huang–Rhys factor is 5.9. That makes the band 0.40 eV wide at half its height in the cold, and 0.42 eV at 300 K. The two states' parabolas cross 0.54 eV up, which is the classical barrier to capture without light. Any error in HSE06's gap passes into these energies.", "N₂ is taken as no richer than at 1000 K and 1 bar, and all else is at 0 K. No growth is in equilibrium with so unstable a crystal. Its own atoms' chemical potentials are on average 0.05 eV higher than those that are used, and one element's may be several times that, which would shift the formation energies, but not the levels.", "The remaining notes are on the crystal's structure and ground state.", "Another structure of this formula, one from the Materials Project in space group P6_3/mmc, lies 9 meV per atom below the crystal."]}, "run_times": {"this_property": ["Our DFT code, r²SCAN single point (18 atoms, 98 k-points): 10 s on 4 vCPUs (AMD EPYC).", "Our DFT code, HSE06 single point (18 atoms, 128 k-points): 36 s on 16 vCPUs (AMD EPYC).", "Our DFT code, r²SCAN single point with band energies (18 atoms, 162 k-points, bands at 4 k-points): 32 s on 4 vCPUs (Intel Xeon).", "Our DFT code, r²SCAN DFPT Γ-point phonons, permittivity and Born charges with their ground state (18 atoms, 128 k-points, further k-points of its own for the field's response): 39 s on 16 vCPUs (AMD EPYC).", "pydefect, finite-size charge corrections, 11 runs: 2 to 6 s each on 4 vCPUs (AMD EPYC), summing to 37 s.", "Its runs, timed or not, include those on the perfect crystal, and any on an element, but not those behind its hull of competing phases."]}}